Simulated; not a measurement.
{"formula": "AcNiReO6", "space_group": "P312", "property": "magnetic ground state among collinear orders", "method": {"name": "r²SCAN+U (U = 2.4 eV on Ni)", "program": "dft", "known_error": "On oxides and halides with a U in our tests, it told rightly whether a magnet has a net moment or is an antiferromagnet in 158 of 184, missed measured ordered moments by 0.3 μB on average, and gave an order to 10 of 11 that really have none."}, "notes": ["The moments are spins alone, and a site's is that within a sphere whose radius is about 0.4 of its atom's shortest bond.", "The values with spin–orbit coupling rest on a further run, with no atom moved and the spins started along c. All the others leave it out.", "In our tests on oxides of divalent Mn or Ni, the gap in r²SCAN with a U was mostly too narrow, by up to 1.8 eV."], "caution": "Some of these results are doubtful; see the notes after them.", "structure": {"cell": {"a": 5.235, "c": 5.256}, "sites": [["Ni", "1a", 0, 0, 0], ["Ac", "1d", "1/3", "2/3", 0.5], ["Re", "1e", "2/3", "1/3", 0], ["O", "6l", 0.3575, 0.0588, 0.7951]], "relaxed_in": "r²SCAN+U (U = 2.4 eV on Ni)", "starting_structure": "a calculated one from the Alexandria database"}, "values": {"magnetic_order": "ferromagnetic", "kind_of_order_is_decided_in_this_method": false, "net_moment_μB_per_formula_unit": 2.0, "magnetisation_T": 0.19, "site_moments_μB": {"Ni": 1.67, "O": 0.04}, "with_spin_orbit": {"sizes_of_spin_moments_μB": {"Ni": 1.67}, "net_spin_moment_μB_per_formula_unit": 2.0}, "without_it_on_the_same_k_points": {"sizes_of_spin_moments_μB": {"Ni": 1.67}, "net_spin_moment_μB_per_formula_unit": 2.0}, "list_of_orders": [{"order": "parallel spins", "energy_meV_per_magnetic_atom": 0}, {"order": "spins opposed in none of the Ni–Ni pairs at 5.24 Å and all at 5.26 Å", "energy_meV_per_magnetic_atom": 0.0}, {"order": "spins opposed in 2/3 of the Ni–Ni pairs at 5.24 Å and half at 5.26 Å", "energy_meV_per_magnetic_atom": 0.3}, {"order": "spins opposed in 2/3 of the Ni–Ni pairs at 5.24 Å and none at 5.26 Å", "energy_meV_per_magnetic_atom": 0.3}]}, "ground_state": {"method": "r²SCAN+U", "program": "dft", "energy_above_hull_meV_per_atom": 40}, "notes_on_the_results": {"notes": ["By their coarse meshes of k-points, the list's energies can be several meV off.", "The lowest orders that were compared lie within 1 meV per magnetic atom of each other, so in this method the crystal would order only below about 10 K, if at all, unless other pairs of spins couple more strongly.", "The magnetic order is undecided, since the lowest states are too close to rank with confidence. One of them has opposed spins and no net moment, and the values are for another.", "This is the lowest state found from six collinear starts. The list's distances and energies, per Ni, are from rougher runs with fewer k-points, on the structure relaxed from parallel spins. With the full k-points, and relaxed only where that promised a gain, the best other state lies within 0.1 meV per Ni of it. The gap depends on the order: in r²SCAN+U and on the same k-points, another state, with opposed spins and no net moment, has a gap that is 0.08 eV wider. The list leaves out further states, from +0.4 up."]}}